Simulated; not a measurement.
{"property": "formation energy and charge levels of a defect in a 2D semiconductor or insulator", "host": "monolayer h-BN (honeycomb)", "formula": "BN", "defect": "Sb on a site of B beside an adatom of H", "symbol": "Sb_B–H_ad", "series": ["Atoms on a site of B, beside an adatom of H, in monolayer h-BN, with what is put in changing", "Monolayers with Sb on the site of a cation beside H as an adatom, with the host changing"], "method": "Plane-wave PAW DFT in our DFT code, on a free-standing monolayer that repeats only in its plane, with no symmetry and no vibrations. r²SCAN+rVV10 made 88 rough relaxations in a cell of 50 sites at one k-point, from different sites, remade bonds, random moves and net spins, and from the lowest neutral shapes among 120 relaxations in the learned potential PET-MAD and in another. r²SCAN+rVV10 relaxed the lowest few at each charge in the main cell of 162 sites at Γ, and HSE06, which has no dispersion here, relaxed the lowest few of those, and each charge's shape at the next. r²SCAN+rVV10 also tried HSE06's lowest. rev-vdW-DF2 relaxed only r²SCAN+rVV10's lowest, or failing that HSE06's. Each of these three functionals has its own lattice, which is held. Forces were brought under 0.025 eV/Å. The charges from −2 to +2 were tried. The screened hybrid is a single point on HSE06's structure. It is r²SCAN with a share of exact exchange that follows the sheet's calculated screening, from 18% at short range to 100% at long range. Spin–orbit coupling is only in the values that name it, which are single points with any moment along the normal. Each listed charge's lowest state in the main cell was tested by our DFT code's search for lower electronic states. A charged cell is corrected to a lone defect by our own form of the dielectric-slab correction (after Komsa and others, Phys. Rev. X 4, 031044), with r²SCAN+rVV10's static polarisabilities and the far atoms' potentials. VASP 6.6.1 repeated r²SCAN+rVV10's structures as single points.", "lab_check_and_known_error": "This kind missed its lab check for levels, sites and ionisation energies, and passed it for the type of doping. The levels were measured by tunnelling in Mo and W dichalcogenides on substrates, while these sheets are free, and are themselves uncertain by 0.1 to 0.35 eV. With spin–orbit shifts added, HSE06's one-electron levels missed 21 measured depths by 0.30 eV on average (14% of the gap, against a mark of 10%), mostly by being shallower, and ordered 87% of clearly different pairs rightly. Its charge transition levels missed 12 by 0.29 eV (15%), the screened hybrid's by 0.27 (14%), and both ordered only 55% rightly. HSE06 had the measured type of doping in 24 of 26 cases, and the site, shape or spin in 10 of 14, some of them measured on thicker crystals, and two hosts' ionisation energies missed by 3% on average. Before doubtful measurements were set aside those were 25 of 29, 10 of 15 and, for three hosts, 6%. No formation energy was checked against a measurement. In r²SCAN+rVV10, and mostly in Mo and W dichalcogenides, a cell about twice as large moved formation energies and levels by 0.02 eV on average (under 1% of the mean energy or gap), though a shallow carrier's can move by 0.2. In that functional VASP repeated 49 formation energies to 0.02 eV on average (0.7% of their mean size), and 99 levels to under 0.01 eV (0.3% of the gap). In 59 cases from across this kind, a search with three times the starts found an HSE06 state that was over 0.1 eV lower (4% of a typical gap) at 10 of 195 charges, by up to 0.85 eV, though at none in a Mo or W dichalcogenide.", "definitions": "A defect counts as named while its guests stay near their sites and no other atom leaves its own by most of a bond. Other defects of the same atoms, such as swaps, weren't searched in full. Charge transition levels are thermodynamic, between the lowest shapes and spins found at each charge, and include the weakly screened energy of charging a sheet in vacuum. Of the band gaps, only the screened hybrid's and G₀W₀'s have that energy too, so a level just beyond another method's edge (a negative depth) can be inside a free sheet's gap. The screened hybrid's depths can be a few tenths of an eV too large, as its gap is mostly wider than G₀W₀'s and lacks spin–orbit coupling. A substrate or a dielectric would narrow the gap, and make donors and acceptors shallower. A carrier spreads over the cell if its mean weight on the outer half of the atoms is over 60% of that on all. A charge that is only such a carrier isn't counted, and a method that doesn't hold a charge has no value for its levels. A defect that is positive at mid-gap acts as a donor, and one that is negative as an acceptor, while a neutral one may still be a deep trap. There two charges are given where a level lies within 0.1 eV, and a neutral defect's spread carrier counts as given up. The screening length is 2π times the in-plane polarisability. One-electron levels are Kohn–Sham eigenvalues above that method's valence band, aligned by the far atoms with no charge correction. They're among the ten bands on either side of the last filled one, less those that spread over the cell. Without spin or spin–orbit coupling each holds two electrons. HSE06's solid reservoirs have r²SCAN+rVV10's cells, which are scaled to its own minimum unless they hold layers, chains or molecules. In a limit that is rich in one of the host's elements, the monolayer sets the other's, and no further compound is considered. A method in which the monolayer is unstable against its elements has no such limits. Heights count from the bent sheet, and nearest atoms are in Å from the defect's middle, with z along the normal. Moments are Hirshfeld's. A small v is a vacancy.", "notes": ["The bottom of this sheet's conduction band is a weakly bound state near the vacuum level, so depths from it are less sure.", "Sb_B–H_ad(+1) bends or strains the whole cell, so its energy depends on the cell's size.", "Sb_B–H_ad(-1) bends or strains the whole cell, so its energy depends on the cell's size.", "At the charge +2, r²SCAN+rVV10 didn't hold a further hole at the defect.", "At the charge -2, r²SCAN+rVV10 didn't hold a further electron at the defect."], "host_values": {"lattice_constants_Å": {"HSE06": [2.495], "r²SCAN+rVV10": [2.499], "rev-vdW-DF2": [2.509]}, "bonds_in_HSE06_Å": {"B–N": [1.44]}, "band_gap_eV": {"HSE06": 5.67, "screened hybrid": 7.72, "r²SCAN+rVV10": 5.21, "rev-vdW-DF2": 4.36, "r²SCAN+rVV10 with spin–orbit coupling": 5.21, "G₀W₀ from r²SCAN, on HSE06's structure": 7.34}, "valence_band_from_the_vacuum_eV": {"HSE06": -6.57, "screened hybrid": -7.85, "r²SCAN+rVV10": -6.04, "rev-vdW-DF2": -5.97, "r²SCAN+rVV10 with spin–orbit coupling": -6.04}, "static_screening_length_in_r²SCAN+rVV10_Å": 8.6, "formation_energy_eV_per_formula_unit": {"HSE06": -2.67, "r²SCAN+rVV10": -2.69, "rev-vdW-DF2": -2.55}}, "formation_energy_when_neutral_eV": {"caution": "Some of these results are doubtful; see the notes after them.", "from solid Sb (R-3m), H₂ gas and α-B": {"HSE06": 5.17, "r²SCAN+rVV10": 5.06, "rev-vdW-DF2": 5.01}, "on the two limits": "They are lower bounds, since a guest's own compounds with the host's elements may form first, which can raise them by several eV.", "B-rich, with Sb from solid Sb (R-3m) and H from H₂ gas": {"HSE06": 5.17, "r²SCAN+rVV10": 5.06, "rev-vdW-DF2": 5.01}, "N-rich, with Sb from solid Sb (R-3m) and H from H₂ gas": {"HSE06": 2.5, "r²SCAN+rVV10": 2.37, "rev-vdW-DF2": 2.46}, "notes_on_the_results": {"caution": ["The defect bends or strains the whole cell, so its energies depend on the cell's size, and a substrate would change them."]}}, "energy_to_part_it_into_its_two_neutral_defects_eV": {"HSE06": 1.82, "r²SCAN+rVV10": 1.84, "rev-vdW-DF2": 1.9}, "charge_with_the_Fermi_level_at_mid_gap": {"HSE06": "0", "screened hybrid": "0", "r²SCAN+rVV10": "0", "rev-vdW-DF2": "0"}, "charges_stable_within_the_gap": {"HSE06": [1, 0, -1], "screened hybrid": [1, 0, -1]}, "charge_transition_levels": [{"transition": "(+1/0)", "from_the_vacuum_eV": {"HSE06": -4.97, "screened hybrid": -5.09, "r²SCAN+rVV10": -5.0, "rev-vdW-DF2": -5.12, "r²SCAN+rVV10 with spin–orbit coupling": -5.01, "r²SCAN+rVV10 in VASP": -5.0}, "above_the_valence_band_eV": {"HSE06": 1.6, "screened hybrid": 2.76, "r²SCAN+rVV10": 1.04, "rev-vdW-DF2": 0.85, "r²SCAN+rVV10 with spin–orbit coupling": 1.03}, "below_the_conduction_band_eV": {"HSE06": 4.07, "screened hybrid": 4.96, "r²SCAN+rVV10": 4.16, "rev-vdW-DF2": 3.51, "r²SCAN+rVV10 with spin–orbit coupling": 4.17}}, {"transition": "(0/-1)", "from_the_vacuum_eV": {"HSE06": -2.12, "screened hybrid": -2.12, "r²SCAN+rVV10": -2.11, "rev-vdW-DF2": -2.44, "r²SCAN+rVV10 with spin–orbit coupling": -2.13, "r²SCAN+rVV10 in VASP": -2.11}, "above_the_valence_band_eV": {"HSE06": 4.45, "screened hybrid": 5.73, "r²SCAN+rVV10": 3.93, "rev-vdW-DF2": 3.53, "r²SCAN+rVV10 with spin–orbit coupling": 3.91}, "below_the_conduction_band_eV": {"HSE06": 1.22, "screened hybrid": 1.99, "r²SCAN+rVV10": 1.27, "rev-vdW-DF2": 0.83, "r²SCAN+rVV10 with spin–orbit coupling": 1.3}}], "agreement_of_the_methods": "HSE06, r²SCAN+rVV10 and rev-vdW-DF2 agree on the sign of the formation energy from the elements, and span 0.16 eV, or 3% of the largest. HSE06, screened hybrid, r²SCAN+rVV10 and rev-vdW-DF2 agree on its charge at mid-gap. From the vacuum, the 4 functionals' (+1/0) levels span 0.15 eV, or 3% of HSE06's gap. From the vacuum, the 4 functionals' (0/-1) levels span 0.33 eV, or 6% of HSE06's gap.", "states": [{"charge": 1, "method": "HSE06", "net_spin_μB": 0, "structure": "One Sb lies 1.43 Å along the normal and 0.17 Å sideways from a site of B, with 3 N at 1.98 (×2) and 2.16 Å. One H lies 0.86 Å along the normal and 0.70 Å sideways from a site of B, with 1 N at 1.02 Å. The sheet bends by 0.6 Å across the cell. The Sb and the H are 2.43 Å apart.", "Bader_charges_e": ["Sb +1.74", "H +0.44"], "one_electron_levels_in_the_gap_eV": {"HSE06": ["3.21: empty, 59% on Sb, 24% on N, 14% on B", "4.10: empty, 47% on Sb, 30% on N, 23% on B", "5.06: empty, 55% on B, 27% on N, 11% on H, 7% on Sb", "5.33: empty, 67% on B, 27% on N", "5.52: empty, 46% on B, 38% on N, 12% on H"], "r²SCAN+rVV10 with spin–orbit coupling": ["2.40 (×2): empty", "3.35 (×2): empty", "4.33 (×2): empty", "4.59 (×2): empty", "4.99 (×2): empty", "5.11 (×2): empty", "5.15 (×2): empty", "5.19 (×2): empty"]}, "charge_correction_eV": 0.95, "nearest_atoms": ["Sb -0.10 0.06 1.96", "H 0.36 -0.21 -0.41", "N 1.04 -0.60 0.24", "N -0.22 1.76 0.94", "N -1.64 -0.69 0.94", "B 1.00 -2.09 0.25", "B 2.31 0.18 0.25", "B 1.01 2.38 0.53", "B -1.56 -2.06 0.53", "B -1.52 2.36 0.69", "B -2.80 0.13 0.68", "N -0.26 -2.74 0.38", "N 2.24 1.60 0.38", "N -2.75 1.59 0.70"]}, {"charge": 0, "method": "HSE06", "net_spin_μB": 1, "structure": "One Sb lies 1.79 Å along the normal from a site of B, with 2 N at 2.04 Å. From it, that site's other neighbours are 1 N at 2.90 Å. One H lies 0.66 Å along the normal and 0.53 Å sideways from a site of B, with 1 N at 1.01 Å. The sheet bends by 0.5 Å across the cell. The Sb and the H are 2.64 Å apart.", "largest_moments_μB": ["Sb 0.78"], "Bader_charges_e": ["Sb +1.15", "H +0.42"], "one_electron_levels_in_the_gap_eV": {"HSE06": ["1.51: up, filled, 70% on Sb, 20% on N, 9% on B", "4.86: up, empty, 56% on Sb, 25% on N, 18% on B", "3.70: down, empty, 70% on Sb, 18% on N, 11% on B", "5.09: down, empty, 54% on Sb, 25% on N, 20% on B"], "r²SCAN+rVV10 with spin–orbit coupling": ["1.32: filled", "2.98: empty", "4.06: empty", "4.34: empty"]}, "nearest_atoms": ["Sb -0.18 0.10 2.16", "H 0.32 -0.18 -0.42", "N 1.18 -0.68 -0.28", "N -1.49 -0.75 0.86", "N -0.10 1.67 0.87", "B 1.11 -2.09 -0.05", "B 2.37 0.09 -0.05", "B 1.12 2.28 0.41", "B -1.41 -2.11 0.40", "B -2.66 0.05 0.61", "B -1.38 2.28 0.61", "N 2.34 1.52 0.17", "N -0.15 -2.79 0.16", "N -2.63 1.52 0.62"]}, {"charge": -1, "method": "HSE06", "net_spin_μB": 0, "structure": "One Sb lies 1.98 Å along the normal and 0.14 Å sideways from a site of B, with 2 N at 2.12 Å. From it, that site's other neighbours are 1 N at 3.19 Å. One H lies 0.54 Å along the normal and 0.51 Å sideways from a site of B, with 1 N at 1.01 Å. The sheet bends by 0.6 Å across the cell. The Sb and the H are 2.75 Å apart.", "Bader_charges_e": ["Sb +0.48", "H +0.43"], "one_electron_levels_in_the_gap_eV": {"HSE06": ["0.26: filled, 85% on N, 12% on B", "0.69: filled, 80% on N, 11% on B, 6% on Sb", "0.86: filled, 81% on N, 16% on B", "3.92: filled, 74% on Sb, 15% on N, 10% on B"], "r²SCAN+rVV10 with spin–orbit coupling": ["0.11 (×2): filled", "0.27 (×2): filled", "0.70 (×2): filled", "0.93 (×2): filled", "3.66 (×2): filled"]}, "charge_correction_eV": 0.97, "nearest_atoms": ["Sb -0.23 0.13 2.35", "H 0.33 -0.19 -0.32", "N 1.21 -0.70 -0.37", "N -0.07 1.64 0.87", "N -1.45 -0.76 0.87", "B 1.14 -2.09 -0.08", "B 2.38 0.06 -0.09", "B 1.13 2.23 0.41", "B -1.37 -2.10 0.41", "B -1.33 2.24 0.62", "B -2.61 0.03 0.62", "N 2.37 1.49 0.13", "N -0.11 -2.80 0.14", "N -2.59 1.50 0.59"], "next_states_found": [{"higher_by_eV": {"HSE06": 0.16}, "net_spin_μB": 0, "structure": "One Sb lies 1.60 Å along the normal and 0.05 Å sideways from a site of B, with 1 H at 1.83 Å and 3 N at 2.04 (×2) and 2.27 Å. One H lies 2.41 Å from the sheet's middle plane, leaning from its nearest atom, with 1 Sb at 1.83 Å. The sheet bends by 0.9 Å across the cell. The Sb and the H are 1.83 Å apart."}]}], "lowest_neutral_shapes_of_the_search": [{"method": "r²SCAN+rVV10, roughly, in the small cell", "above_the_lowest_eV": 0.0, "net_spin_μB": 1, "structure": "One Sb lies 1.78 Å along the normal from a site of B, with 2 N at 2.04 Å. From it, that site's other neighbours are 1 N at 2.90 Å. One H lies 0.69 Å along the normal and 0.53 Å sideways from a site of B, with 1 N at 1.01 Å. The sheet bends by 0.4 Å across the cell. The Sb and the H are 2.65 Å apart."}, {"method": "r²SCAN+rVV10, roughly, in the small cell", "above_the_lowest_eV": 1.42, "net_spin_μB": 1, "structure": "One Sb lies 1.40 Å along the normal from a site of B, with 1 H at 1.85 Å and 3 N at 1.99 (×2) and 2.06 Å. One H lies 2.62 Å from the sheet's middle plane, leaning from its nearest atom, with 1 Sb at 1.85 Å. The sheet bends by 0.6 Å across the cell. The Sb and the H are 1.85 Å apart."}, {"method": "r²SCAN+rVV10, roughly, in the small cell", "above_the_lowest_eV": 1.85, "net_spin_μB": 1, "structure": "One Sb lies 1.39 Å along the normal from a site of B, with 3 N at 2.00 Å. One H lies 2.09 Å along the normal and 0.07 Å sideways from a site of B, with 1 Sb at 3.49 Å. No covalent bond's length joins the H to the sheet. The sheet bends by 0.6 Å across the cell. The Sb and the H are 3.49 Å apart."}], "run_times": ["r²SCAN+rVV10 single point in our DFT code (50 atoms): 9 s on 4 vCPUs (AMD EPYC).", "r²SCAN+rVV10 rough relaxations of the search, up to eight in turn, in our DFT code, 17 runs (51 atoms): 94 to 5,033 s each on 4 vCPUs (AMD EPYC, Intel Xeon).", "relaxations with a learned potential, and not DFT (51 atoms): 10 s on one shared H100.", "relaxations with the learned potential PET-MAD, and not DFT (51 atoms): 133 s on 16 vCPUs (AMD EPYC).", "r²SCAN+rVV10 single point in our DFT code, 5 runs (162 to 163 atoms): 28 to 151 s each on 16 vCPUs (AMD EPYC, AMD EPYC 9755, Intel Xeon).", "r²SCAN+rVV10 relaxation in our DFT code, 8 runs (163 atoms): 84 to 5,038 s each on 16 vCPUs (AMD EPYC, Intel Xeon).", "HSE06 single point in our DFT code (162 atoms): 16 s on one H200.", "HSE06 relaxation in our DFT code, 8 runs (163 atoms): 15 to 43 s each on one H100.", "HSE06 search for a lower electronic state in our DFT code, 3 runs (163 atoms): 32 to 50 s each on one H100.", "r²SCAN+rVV10 search for a lower electronic state in our DFT code, 4 runs (163 atoms): 126 to 327 s each on 16 vCPUs (AMD EPYC, Intel Xeon).", "screened hybrid single point in our DFT code (162 atoms): 33 s on one H200.", "screened hybrid single point with a search for a lower electronic state in our DFT code, 3 runs (163 atoms): 43 to 78 s each on one H100.", "rev-vdW-DF2 single point in our DFT code (162 atoms): 27 s on 16 vCPUs (AMD EPYC).", "rev-vdW-DF2 relaxation with a search for a lower electronic state in our DFT code, 3 runs (163 atoms): 89 to 438 s each on 16 vCPUs (AMD EPYC, AMD EPYC 9755, Intel Xeon).", "r²SCAN+rVV10 spin–orbit single point in our DFT code (162 atoms): 14 s on one H200.", "r²SCAN+rVV10 spin–orbit single point with a search for a lower electronic state in our DFT code, 3 runs (163 atoms): 12 to 25 s each on one H100."]}